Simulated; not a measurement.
{"formula": "LaRuRh2Ga4", "space_group": "R-3m", "property": "Bader charges", "method": {"name": "r²SCAN, with Bader's analysis of the density", "program": "our DFT code", "known_error": "In our tests on over 100 crystals, our DFT code's and VASP's mean charges of an element differed by 0.01 e in the median, and by about 0.3 e at most, in perchlorates, where our DFT code's match a calculation with all the electrons."}, "notes": ["Sites are numbered by element in the order of the structure's list, and are given only where an element's atoms differ by 0.05 e or more.", "A Bader charge is not an oxidation state: in a salt it's usually smaller, and in an alloy it also counts how the atoms share the space.", "Our own script averages the atoms' charges, and gives any maximum of the density on a bond between two like atoms of a non-metal or metalloid to those atoms.", "Electrons between the atoms, as in an electride, count as an atom's unless the density has a maximum there."], "values": {"mean_charges_e": {"La": 1.49, "Ru": -0.57, "Rh": -0.92, "Ga": 0.23}, "charges_of_unlike_sites_e": {"Ga1": 0.53, "Ga2": -0.07}, "mean_basin_volumes_Å3": {"La": 23.5, "Ru": 16.1, "Rh": 20.1, "Ga": 14.6}}, "structure": {"cell": {"a": 4.216, "c": 26.957}, "sites": [["La", "3a", 0, 0, 0], ["Ru", "3b", 0, 0, 0.5], ["Rh", "6c", 0, 0, 0.2332], ["Ga", "6c", 0, 0, 0.1339], ["Ga", "6c", 0, 0, 0.4066]], "relaxed_in": "r²SCAN", "starting_structure": "a calculated one from the Alexandria database"}, "ground_state": {"method": "r²SCAN", "program": "our DFT code", "energy_above_hull_meV_per_atom": 54, "magnetic_order": "none"}, "run_times": {"this_property": ["Our DFT code, r²SCAN single point with Bader charges (8 atoms, 722 k-points): 30 s on 4 vCPUs (AMD EPYC)."]}}